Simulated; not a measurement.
{"formula": "Ca2Ag2Ge", "space_group": "C2/c", "property": "relaxed structure and formation energy", "method": {"name": "r²SCAN", "program": "dft", "known_error": "On alloys and other crystals with few anions or none in our tests, it missed measured formation enthalpies by 0.05 eV per atom and volumes by 1.5% on average. Its competing phases and elements may have used any of our builds. Put on one zero, their energies agreed within 0.13 meV per atom in nine of ten, but about one magnetic run in fifty ended in another state."}, "notes": ["A learned potential took the relaxation's first steps, and DFT finished it. No distortion of lower symmetry was looked for, except any that an order of spins or orbitals brings, so the crystal may be unstable against one.", "The hull is built from a list of measured and predicted phases of these elements, in the same method. Most of those were relaxed by a learned potential and then loosely by DFT, which in a few left the potential's cell as it was.", "In our tests the cohesive energies of 22 transition metals missed by 0.4 eV per atom on average, and a compound carries its elements' errors in proportion.", "The states at the Fermi level are averaged over about 0.1 eV.", "The formation energy is relative to fcc Ca, fcc Ag and diamond Ge.", "Our list of phases has no other structure of this formula, so none was compared."], "structure": {"cell": {"a": 9.961, "b": 5.938, "c": 8.087, "beta": 107.62}, "sites": [["Ca", "8f", 0.1562, 0.126, 0.1483], ["Ag", "8f", 0.1256, 0.3748, 0.485], ["Ge", "4e", 0, 0.7058, 0.25]], "relaxed_in": "r²SCAN", "before_relaxation": {"source": "a calculated one from the Alexandria database", "space_group": "C2/c", "cell": {"a": 10.118, "b": 5.981, "c": 8.11, "beta": 107.48}, "sites": [["Ca", "8f", 0.156, 0.1257, 0.1477], ["Ag", "8f", 0.1253, 0.3746, 0.4838], ["Ge", "4e", 0, 0.7071, 0.25]]}}, "values": {"formation_energy_eV_per_atom": -0.418, "energy_above_hull_meV_per_atom": 55, "cohesive_energy_eV_per_atom": 3.18, "band_gap_eV": 0.0, "states_at_fermi_level_per_eV_per_atom": 0.19, "unenhanced_sommerfeld_coefficient_mJ_per_K2_per_mol_of_atoms": 0.46, "density_g_per_cm3": 5.37, "volume_Å3_per_atom": 22.79, "magnetic_order": "none", "dimensions_of_bonding": 3, "is_polar": false, "nearest_neighbours_Å": {"Ag–Ge": 2.76, "Ca–Ag": 3.06}, "neighbours": {"Ca": "6 Ag at 3.06 to 3.23 Å, 3 Ge (1 at 3.18, 1 at 3.28 and 1 at 3.31 Å) and 4 Ca (3 at 3.63 and 1 at 3.76 Å) [1 more Ge at 3.97 Å]", "Ag": "2 Ge at 2.76 and 2.83 Å, 2 Ag at 2.83 and 2.98 Å and 6 Ca at 3.06 to 3.23 Å", "Ge": "4 Ag (2 at 2.76 and 2 at 2.83 Å) and 6 Ca (2 at 3.18, 2 at 3.28 and 2 at 3.31 Å) [2 more Ca at 3.97 Å]"}, "lowest_mixture_of_other_formulas": [{"formula": "Ca6Ag3Ge5", "space_group": "Cm", "share_of_atoms": 0.509, "formation_energy_eV_per_atom": -0.612, "structure_is_from": "the Materials Project"}, {"formula": "CaAg2", "space_group": "Imma", "share_of_atoms": 0.436, "formation_energy_eV_per_atom": -0.28, "structure_is_from": "the Materials Project"}, {"formula": "Ca2Ge", "space_group": "Pnma", "share_of_atoms": 0.054, "formation_energy_eV_per_atom": -0.723, "structure_is_from": "the Materials Project"}], "energy_above_that_mixture_meV_per_atom": 55}, "notes_on_the_results": {"notes": ["No lower state came from starting with parallel spins.", "It has no gap, as the valence and conduction bands overlap, by at least 0.69 eV."]}, "run_times": {"relaxation_and_ground_state": ["The learned potential PET-MAD, first guess at the structure, which DFT may not use (10 atoms): 12 s on 4 vCPUs (AMD EPYC).", "r²SCAN single point, 2 runs (10 atoms): 13 s (144 k-points, light settings) and 16 s (48 k-points, spin-polarised) on 4 vCPUs (AMD EPYC).", "r²SCAN single point, 3 runs (10 atoms): from 9 s (144 k-points, spin-polarised, light settings) to 18 s (400 k-points) on 16 vCPUs (AMD EPYC), summing to 37 s.", "r²SCAN relaxation (10 atoms, 192 k-points, 5 steps): 14 s on 16 vCPUs (AMD EPYC).", "r²SCAN single point with band energies, 2 runs (10 atoms, 192 k-points): 10 s (bands at 29 k-points) and 22 s (bands at 280 k-points) on 16 vCPUs (AMD EPYC).", "r²SCAN single point with band energies (10 atoms, 192 k-points, bands at 15 k-points): 25 s on 4 vCPUs (AMD EPYC).", "Together these used 27 vCPU-minutes."]}}